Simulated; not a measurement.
{"formula": "Ni2CoV3(PO4)6", "space_group": "P1", "property": "electric field gradients and quadrupole couplings", "method": {"name": "r²SCAN+U (U = 2.4 eV on Ni, 2.3 eV on Co and 1 eV on V)", "program": "our DFT code", "known_error": "In our tests on 74 crystals, none a known magnet or with a U, 83 quadrupole couplings lay typically 10% from the measured ones, but small ones can be far off, and in four salts with nearly degenerate d orbitals Fe's Mössbauer splittings were mostly 1.6 to 3 times too large."}, "notes": ["The gradients are for atoms at rest. Vzz is the tensor's principal value of largest size. A coupling is the size of eQVzz/h, for the isotope's tabulated quadrupole moment Q (Stone, IAEA, INDC(NDS)-0833, 2021). A site's number counts its element's sites in the structure's order.", "The gradients are those of the magnetic state, whose order, uneven filling of the orbitals or slight distortion can give a site a gradient or an asymmetry that the structure's symmetry forbids. Where it makes a site's atoms differ, the largest is given. An NQR line leaves out the hyperfine field of that order, which would split it.", "The remaining notes are on the crystal's structure and ground state.", "In our tests on oxides, the gap in r²SCAN with a U missed measured ones by 0.5 eV on average, and was about as often too wide as too narrow.", "r²SCAN+U can choose the wrong magnetic order, or give one to a crystal that really has none.", "With a U, an order of the d orbitals can distort a crystal far more than it really does."], "caution": "Some of these results are doubtful; see the notes after them.", "structure": {"cell": {"a": 8.324, "b": 8.331, "c": 8.331, "alpha": 61.52, "beta": 61.56, "gamma": 61.49}, "sites": [["Ni", "1a", 0, 0, 0], ["Ni", "1a", 0.4988, 0.4998, 0.5005], ["Co", "1a", 0.858, 0.8622, 0.8628], ["V", "1a", 0.1429, 0.1434, 0.1429], ["V", "1a", 0.3565, 0.3569, 0.3582], ["V", "1a", 0.6447, 0.6456, 0.6447], ["P", "1a", 0.0467, 0.4572, 0.7543], ["P", "1a", 0.2531, 0.9576, 0.5434], ["P", "1a", 0.4565, 0.7532, 0.0481], ["P", "1a", 0.5424, 0.2553, 0.9577], ["P", "1a", 0.7541, 0.0462, 0.4562], ["P", "1a", 0.9562, 0.5428, 0.2551], ["O", "1a", 0.0206, 0.6112, 0.8143], ["O", "1a", 0.0571, 0.2568, 0.9154], ["O", "1a", 0.0968, 0.96, 0.736], ["O", "1a", 0.1105, 0.4829, 0.3416], ["O", "1a", 0.186, 0.9985, 0.3804], ["O", "1a", 0.2464, 0.4276, 0.5919], ["O", "1a", 0.2566, 0.9149, 0.0572], ["O", "1a", 0.3404, 0.1112, 0.4836], ["O", "1a", 0.3808, 0.1869, 0.9975], ["O", "1a", 0.4133, 0.7575, 0.5577], ["O", "1a", 0.4274, 0.5907, 0.2474], ["O", "1a", 0.4822, 0.3414, 0.1121], ["O", "1a", 0.5001, 0.6891, 0.8809], ["O", "1a", 0.556, 0.4157, 0.7579], ["O", "1a", 0.591, 0.2454, 0.4291], ["O", "1a", 0.6096, 0.8137, 0.024], ["O", "1a", 0.6888, 0.8798, 0.4986], ["O", "1a", 0.7362, 0.1, 0.9586], ["O", "1a", 0.7564, 0.5563, 0.4157], ["O", "1a", 0.8159, 0.0178, 0.6101], ["O", "1a", 0.8802, 0.4995, 0.6895], ["O", "1a", 0.9148, 0.0567, 0.2562], ["O", "1a", 0.9566, 0.7368, 0.1002], ["O", "1a", 0.9967, 0.3813, 0.1865]], "relaxed_in": "r²SCAN+U (U = 2.4 eV on Ni, 2.3 eV on Co and 1 eV on V)", "starting_structure": "a calculated one from the Materials Project"}, "values": {"sites": {"Ni1": {"Vzz_1e21_V_per_m2": 0.159, "asymmetry": 0.24, "isotope": "61Ni", "quadrupole_coupling_size_MHz": 0.623, "highest_NQR_line_MHz": 0.314}, "Ni2": {"Vzz_1e21_V_per_m2": 0.2, "asymmetry": 0.97, "isotope": "61Ni", "quadrupole_coupling_size_MHz": 0.786, "highest_NQR_line_MHz": 0.451}, "Co": {"Vzz_1e21_V_per_m2": 10.2, "asymmetry": 0.22, "isotope": "59Co", "quadrupole_coupling_size_MHz": 104, "highest_NQR_line_MHz": 22.1}, "V1": {"Vzz_1e21_V_per_m2": -10.5, "asymmetry": 0.08, "Vzz_axis": "at 61° to its shortest bond (to O)", "isotope": "51V", "quadrupole_coupling_size_MHz": 13.2, "highest_NQR_line_MHz": 2.83}, "V2": {"Vzz_1e21_V_per_m2": -10.4, "asymmetry": 0.03, "Vzz_axis": "at 60° to its shortest bond (to O)", "isotope": "51V", "quadrupole_coupling_size_MHz": 13.1, "highest_NQR_line_MHz": 2.8}, "V3": {"Vzz_1e21_V_per_m2": -10.5, "asymmetry": 0.17, "Vzz_axis": "at 62° to its shortest bond (to O)", "isotope": "51V", "quadrupole_coupling_size_MHz": 13.2, "highest_NQR_line_MHz": 2.83}, "P1": {"Vzz_1e21_V_per_m2": -3.5, "asymmetry": 0.18}, "P2": {"Vzz_1e21_V_per_m2": -2.49, "asymmetry": 0.76}, "P3": {"Vzz_1e21_V_per_m2": -3.42, "asymmetry": 0.18}, "P4": {"Vzz_1e21_V_per_m2": -2.38, "asymmetry": 0.75}, "P5": {"Vzz_1e21_V_per_m2": -3.53, "asymmetry": 0.23}, "P6": {"Vzz_1e21_V_per_m2": -2.44, "asymmetry": 0.71}, "O1": {"Vzz_1e21_V_per_m2": 8.86, "asymmetry": 0.19, "isotope": "17O", "quadrupole_coupling_size_MHz": 5.48, "highest_NQR_line_MHz": 1.63}, "O2": {"Vzz_1e21_V_per_m2": 9.15, "asymmetry": 0.74, "isotope": "17O", "quadrupole_coupling_size_MHz": 5.66, "highest_NQR_line_MHz": 1.56}, "O3": {"Vzz_1e21_V_per_m2": 10.2, "asymmetry": 0.42, "isotope": "17O", "quadrupole_coupling_size_MHz": 6.33, "highest_NQR_line_MHz": 1.84}, "O4": {"Vzz_1e21_V_per_m2": 9.84, "asymmetry": 0.23, "isotope": "17O", "quadrupole_coupling_size_MHz": 6.09, "highest_NQR_line_MHz": 1.81}, "O5": {"Vzz_1e21_V_per_m2": 10.3, "asymmetry": 0.21, "isotope": "17O", "quadrupole_coupling_size_MHz": 6.36, "highest_NQR_line_MHz": 1.89}, "O6": {"Vzz_1e21_V_per_m2": 9.43, "asymmetry": 0.69, "isotope": "17O", "quadrupole_coupling_size_MHz": 5.83, "highest_NQR_line_MHz": 1.63}, "O7": {"Vzz_1e21_V_per_m2": 9.18, "asymmetry": 0.75, "isotope": "17O", "quadrupole_coupling_size_MHz": 5.68, "highest_NQR_line_MHz": 1.57}, "O8": {"Vzz_1e21_V_per_m2": 9.82, "asymmetry": 0.22, "isotope": "17O", "quadrupole_coupling_size_MHz": 6.08, "highest_NQR_line_MHz": 1.81}, "O9": {"Vzz_1e21_V_per_m2": 10.3, "asymmetry": 0.22, "isotope": "17O", "quadrupole_coupling_size_MHz": 6.36, "highest_NQR_line_MHz": 1.89}, "O10": {"Vzz_1e21_V_per_m2": 9.33, "asymmetry": 0.83, "isotope": "17O", "quadrupole_coupling_size_MHz": 5.78, "highest_NQR_line_MHz": 1.57}, "O11": {"Vzz_1e21_V_per_m2": 9.47, "asymmetry": 0.68, "isotope": "17O", "quadrupole_coupling_size_MHz": 5.86, "highest_NQR_line_MHz": 1.64}, "O12": {"Vzz_1e21_V_per_m2": 9.87, "asymmetry": 0.22, "isotope": "17O", "quadrupole_coupling_size_MHz": 6.11, "highest_NQR_line_MHz": 1.81}, "O13": {"Vzz_1e21_V_per_m2": 10.3, "asymmetry": 0.29, "isotope": "17O", "quadrupole_coupling_size_MHz": 6.38, "highest_NQR_line_MHz": 1.89}, "O14": {"Vzz_1e21_V_per_m2": 9.33, "asymmetry": 0.83, "isotope": "17O", "quadrupole_coupling_size_MHz": 5.78, "highest_NQR_line_MHz": 1.57}, "O15": {"Vzz_1e21_V_per_m2": 9.48, "asymmetry": 0.68, "isotope": "17O", "quadrupole_coupling_size_MHz": 5.87, "highest_NQR_line_MHz": 1.64}, "O16": {"Vzz_1e21_V_per_m2": 8.87, "asymmetry": 0.12, "isotope": "17O", "quadrupole_coupling_size_MHz": 5.49, "highest_NQR_line_MHz": 1.64}, "O17": {"Vzz_1e21_V_per_m2": 10.2, "asymmetry": 0.28, "isotope": "17O", "quadrupole_coupling_size_MHz": 6.32, "highest_NQR_line_MHz": 1.87}, "O18": {"Vzz_1e21_V_per_m2": 10.3, "asymmetry": 0.44, "isotope": "17O", "quadrupole_coupling_size_MHz": 6.37, "highest_NQR_line_MHz": 1.85}, "O19": {"Vzz_1e21_V_per_m2": 9.33, "asymmetry": 0.83, "isotope": "17O", "quadrupole_coupling_size_MHz": 5.77, "highest_NQR_line_MHz": 1.57}, "O20": {"Vzz_1e21_V_per_m2": 8.94, "asymmetry": 0.14, "isotope": "17O", "quadrupole_coupling_size_MHz": 5.53, "highest_NQR_line_MHz": 1.65}, "O21": {"Vzz_1e21_V_per_m2": 10.3, "asymmetry": 0.3, "isotope": "17O", "quadrupole_coupling_size_MHz": 6.36, "highest_NQR_line_MHz": 1.87}, "O22": {"Vzz_1e21_V_per_m2": 9.18, "asymmetry": 0.75, "isotope": "17O", "quadrupole_coupling_size_MHz": 5.68, "highest_NQR_line_MHz": 1.57}, "O23": {"Vzz_1e21_V_per_m2": 10.2, "asymmetry": 0.41, "isotope": "17O", "quadrupole_coupling_size_MHz": 6.31, "highest_NQR_line_MHz": 1.83}, "O24": {"Vzz_1e21_V_per_m2": 10.3, "asymmetry": 0.22, "isotope": "17O", "quadrupole_coupling_size_MHz": 6.36, "highest_NQR_line_MHz": 1.89}}}, "ground_state": {"method": "r²SCAN+U", "program": "our DFT code", "energy_above_hull_meV_per_atom": 37, "magnetic_order": "ferrimagnetic", "kind_of_order_is_decided_in_this_method": false}, "notes_on_the_results": {"notes": ["By Löwdin's projections, V1's d orbitals hold 3.07 electrons, and dxy + dx²−y² − (dxz + dyz)/2 − dz² is −0.62, with z along the axis of Vzz; V2's d orbitals hold 3.09 electrons, and dxy + dx²−y² − (dxz + dyz)/2 − dz² is −0.62, with z along the axis of Vzz; V3's d orbitals hold 3.07 electrons, and dxy + dx²−y² − (dxz + dyz)/2 − dz² is −0.62, with z along the axis of Vzz. These counts move charge from anions to cations, so they compare only between sites with like neighbours, and to about 0.03 electron. A positive imbalance makes Vzz more positive, but uneven p orbitals, which aren't counted, often outweigh it.", "The gradient at Ni1 and Ni2 is less sure than the known error says. In our repeats of gradients over 0.3 × 10²¹ V/m² that passed our other checks, our DFT code's and VASP's sizes differed by over a quarter at 17 of 48 sites of Ni and 12 of 44 of Ir, against 4% of all others.", "Where the asymmetry is near 1, Vzz's sign and axis say little.", "The remaining notes are on the crystal's structure and ground state.", "The crystal's structure is within 0.1 Å of space group R3.", "The crystal's relaxation began in space group R3 with 36 atoms in the primitive cell, and didn't keep that symmetry.", "The magnetic order is undecided, since the lowest states are too close to rank with confidence.", "The electrons with a U may settle in several states, and this is the lowest that a search found in this cell."]}, "run_times": {"this_property": ["Our DFT code, r²SCAN+U single point with electric field gradients (36 atoms, 144 k-points, spin-polarised): 4.3 min on 16 vCPUs (AMD EPYC).", "Our DFT code, r²SCAN+U single point (36 atoms, 144 k-points, spin-polarised): 5.4 min on 16 vCPUs (AMD EPYC).", "Together these used 2.6 vCPU-hours."]}}